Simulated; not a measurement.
{"formula": "Ag3AsSe3", "space_group": "C2/c", "property": "refractive index and optical absorption", "method": {"name": "r²SCAN by independent particles, moved to HSE06's gap, without excitons, local fields, phonons or spin–orbit coupling", "program": "dft", "known_error": "In our tests on 54 crystals with direct gaps over 1.2 eV, it missed the refractive index measured below the gap by 3% on average, while Abbe numbers were about a quarter too high, and absorption near the edge was often only half the measured."}, "notes": ["Local fields, which are strong in a molecule or a molecular ion, would lower the index most along its bonds, and can halve the birefringence.", "The onsets share the error of HSE06's gap. In our tests on 80 compounds of Cu or Ag, HSE06 missed the measured gap by 0.35 eV on average, and was usually too narrow.", "Coordinates of k are in the reciprocal axes of the conventional cell.", "The remaining notes are on the crystal's structure and ground state.", "r²SCAN puts Cu's and Ag's filled d levels too high, so such a compound's gap is typically 0.6 to 1.1 eV too narrow, and can close."], "caution": "Some of these results are doubtful; see the notes after them.", "structure": {"cell": {"a": 12.536, "b": 6.652, "c": 17.397, "beta": 111.06}, "sites": [["Ag", "8f", 0.0518, 0.0856, 0.4363], ["Ag", "8f", 0.1274, 0.0434, 0.7144], ["Ag", "8f", 0.1311, 0.4476, 0.3749], ["As", "8f", 0.1511, 0.4386, 0.0699], ["Se", "8f", 0.0853, 0.3524, 0.1801], ["Se", "8f", 0.1631, 0.1945, 0.5867], ["Se", "8f", 0.1516, 0.156, 0.8618]], "relaxed_in": "r²SCAN", "starting_structure": "a guess, made by putting other elements into another crystal's structure, and relaxing or resizing it with learned potentials"}, "values": {"refractive_index_at_long_wavelengths": 2.9, "electronic_permittivity": 8.41, "refractive_index_at_589_nm": 3.54, "refractive_index_at_589_nm_by_polarisation": {"nearly perpendicular to the ab plane": 3.18, "at 6° from a": 3.61, "along b": 3.81}, "birefringence_at_long_wavelengths": 0.224, "birefringence_at_589_nm": 0.638, "abbe_number": null, "onset_of_direct_absorption_at_1_per_μm_eV": 2.13, "onset_above_band_gap_eV": 0.11, "onset_of_direct_absorption_at_10_per_μm_eV": 2.45, "direct_absorption_at_589_nm_per_μm": 0.45, "efficiency_of_an_ideal_solar_cell_0.5_μm_thick_by_direct_absorption_percent": 18.9}, "ground_state": {"method": "r²SCAN", "program": "dft", "energy_above_hull_meV_per_atom": 6, "magnetic_order": "none"}, "notes_on_the_results": {"notes": ["Every transition is moved up by 0.52 eV, which makes the least direct gap 2.10 eV, as in HSE06. The band gap in HSE06 is 2.01 eV, and without phonons nothing is absorbed between the two.", "The transition across r²SCAN's least direct gap, at a point near k = (0, 0.1, 0), is weak: its Kane energy 2|p|²/m is 0.75 eV, as a mean over polarisations. The first transition at that point whose mean Kane energy is 1 eV or more lies 0.38 eV higher.", "Some polarisation reaches 1 per μm at 2.10 eV, and at 2.21 eV all of them do, a spread of 0.11 eV. The first polarisation lies along b and the last nearly perpendicular to the ab plane, 90° apart.", "Up to 9 eV, the mean ε₂, smoothed by 0.1 eV, has a peak of 10 at 3.6 eV.", "Light of 589 nm lies above the direct gap, so the index there is the real part of a complex one, which we haven't tested and which can change fast with the wavelength. The mean index rises by 0.5149 from 656 to 486 nm, for an Abbe number of 5.0, which doesn't count, since the crystal absorbs at or near those wavelengths.", "Sunlight (AM1.5G) offers 14.3 mA/cm² above the band gap of 2.01 eV, of which a film 500 nm thick on a mirror, with no reflection at its front, absorbs 12.0 by direct transitions. With only the radiative loss of a perfect absorber with that gap, a film's efficiency would be 18.9%.", "The remaining notes are on the crystal's structure and ground state.", "The crystal lies 6 meV per atom above another structure of this formula, in space group Pnma."]}, "run_times": {"this_property": ["HSE06 single point with band energies (28 atoms, 25 k-points, bands at 9 k-points): 1.9 min on 32 vCPUs (Intel Xeon).", "r²SCAN single point with independent-particle optics (28 atoms, 36 k-points, 18-point k-mesh for the optics, 364 bands, k·p interpolation between the k-points): 2.4 min on 16 vCPUs (Intel Xeon).", "r²SCAN single point with independent-particle optics (28 atoms, 36 k-points, 1 k-point for the optics, 48 empty bands): 45 s on 16 vCPUs (Intel Xeon).", "Together these used 1.9 vCPU-hours."]}}